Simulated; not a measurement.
{"formula": "SrYMnSe4", "space_group": "P2_1/m", "property": "band gap", "method": {"name": "HSE06, without phonons or spin–orbit coupling", "program": "dft", "known_error": "In our tests on 44 magnetic insulators of 3d metals, HSE06 missed the measured gap, mostly an edge of absorption, by 0.7 eV on average, and was usually too wide."}, "notes": ["Whether the gap is direct is judged in the zone of the magnetic cell, which is twice as large as the crystal's primitive cell and folds its bands.", "The remaining notes are on the crystal's structure and ground state.", "r²SCAN+rVV10 can choose the wrong magnetic order, or give one to a crystal that really has none."], "caution": "The crystal's structure or ground state is in some doubt; see the notes after the results.", "values": {"band_gap_eV": 0.95, "gap_type": "direct", "least_direct_gap_eV": 0.95}, "structure": {"cell": {"a": 7.082, "b": 6.057, "c": 8.599, "beta": 107.59}, "sites": [["Sr", "2e", 0.2387, 0.25, 0.4406], ["Y", "2e", 0.2404, 0.25, 0.9348], ["Mn", "2e", 0.7467, 0.25, 0.8164], ["Se", "2e", 0.9329, 0.25, 0.6232], ["Se", "2e", 0.9392, 0.25, 0.1011], ["Se", "4f", 0.4783, 0.5126, 0.7686]], "relaxed_in": "r²SCAN+rVV10", "starting_structure": "a calculated one from the Alexandria database"}, "ground_state": {"method": "r²SCAN+rVV10", "program": "dft", "energy_above_hull_meV_per_atom": 102, "band_gap_eV": 0.71, "magnetic_order": "antiferromagnetic"}, "notes_on_the_results": {"notes": ["The remaining notes are on the crystal's structure and ground state.", "In its magnetic order, a distortion shifts atoms by up to 0.02 Å, which is averaged out in the structure that is given."]}, "run_times": {"this_property": ["HSE06 single point with band energies (28 atoms, 12 k-points, bands at 8 k-points, spin-polarised): 1.7 min on 32 vCPUs (AMD EPYC).", "PBEsol+U single point (28 atoms, 4 k-points, spin-polarised): 23 s on 4 vCPUs (AMD EPYC).", "HSE06 single point (28 atoms, 12 k-points, spin-polarised): 57 s on 32 vCPUs (AMD EPYC).", "Together these used 87 vCPU-minutes."]}}